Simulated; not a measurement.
{"material": "amorphous Zr₅₇Mg₂₉La₁₄ oxide", "nominal_atomic_percent": {"La": 5.3, "Mg": 10.98, "O": 62.12, "Zr": 21.59}, "how_its_cells_were_made": "The learned potential PET-MAD-S 1.6 cooled 6 melts of about 100 atoms (starting temperature 3600 to 4200 K) at 80 to 93 K/ps, with its pressure corrected to DFT's, to 45% of their starting temperature, and then to 300 K in a few ps. VASP, in r²SCAN+rVV10 without spin, then relaxed each glass's atoms and volume at 0 K. Springs kept the hot anions from pairing. So fast a quench leaves more disorder than a real glass has, and the composition may really crystallise or unmix.", "cell": "Number 5 of 6. One cell's values scatter about the glass's.", "atoms_in_the_cell": {"La": 4, "Mg": 11, "O": 61, "Zr": 22}, "structure": {"method": "A learned potential's quench, last relaxed in r²SCAN+rVV10 by our DFT code.", "cubic_cell_side_angstrom": 10.779, "positions_angstrom": {"La": [[4.5, 9.95, 3.66], [8.96, 4.28, 4.48], [0.62, 7.41, 8.93], [1.0, 4.83, 1.62]], "Mg": [[3.51, 6.48, 6.45], [8.03, 8.24, 9.81], [8.77, 6.8, 2.17], [10.41, 2.97, 9.55], [6.18, 4.86, 6.35], [2.48, 2.62, 9.86], [3.89, 5.08, 3.96], [10.23, 9.35, 6.73], [1.64, 2.72, 4.13], [6.62, 9.81, 6.88], [8.47, 7.28, 7.22]], "O": [[9.01, 4.57, 0.82], [0.01, 5.13, 5.47], [2.4, 6.32, 4.73], [1.38, 0.98, 4.97], [7.26, 0.63, 5.69], [10.76, 3.12, 3.07], [8.1, 8.42, 3.23], [4.53, 0.88, 5.66], [6.94, 10.67, 3.15], [4.99, 2.59, 8.6], [1.74, 0.87, 2.28], [8.47, 3.18, 8.8], [10.49, 7.4, 6.75], [7.71, 2.63, 3.19], [0.87, 2.82, 0.36], [2.12, 3.27, 5.99], [6.06, 1.98, 0.47], [6.72, 8.27, 8.31], [2.8, 3.65, 2.86], [9.7, 0.35, 6.11], [8.15, 8.79, 5.93], [6.7, 5.27, 8.3], [4.76, 1.42, 2.99], [4.27, 4.74, 7.38], [5.34, 8.14, 2.22], [8.96, 1.74, 0.52], [1.32, 2.9, 8.4], [7.48, 0.58, 8.68], [7.35, 3.18, 5.94], [2.45, 9.17, 2.15], [9.0, 6.82, 9.07], [4.68, 6.73, 10.37], [7.8, 6.07, 5.81], [3.05, 9.0, 10.28], [9.57, 9.26, 8.68], [10.61, 8.94, 4.59], [7.41, 7.28, 0.73], [1.93, 6.05, 7.64], [5.62, 4.0, 2.2], [3.85, 6.03, 2.14], [2.83, 1.13, 7.61], [10.18, 1.27, 8.49], [4.92, 3.46, 5.08], [1.26, 10.0, 7.29], [10.4, 6.26, 3.1], [2.65, 9.39, 4.94], [8.53, 9.59, 0.41], [3.64, 3.96, 10.69], [0.36, 0.02, 0.1], [3.53, 1.2, 0.01], [1.48, 6.79, 0.43], [10.51, 4.9, 8.97], [10.13, 2.89, 6.43], [7.22, 5.92, 3.08], [4.94, 10.35, 8.14], [10.01, 0.18, 3.09], [5.15, 6.19, 5.15], [5.76, 9.81, 10.67], [6.56, 4.68, 10.78], [3.69, 8.15, 7.57], [5.59, 8.94, 5.35]], "Zr": [[6.17, 1.94, 4.48], [3.26, 10.06, 6.8], [8.59, 10.17, 4.43], [0.78, 4.5, 7.24], [3.18, 7.53, 1.03], [4.93, 8.47, 9.14], [5.66, 0.88, 9.61], [1.15, 10.22, 3.78], [0.82, 1.33, 6.95], [7.51, 3.14, 1.26], [5.87, 6.02, 1.53], [9.3, 0.07, 9.81], [8.35, 5.02, 9.56], [8.48, 1.87, 7.1], [10.58, 1.61, 1.75], [0.54, 6.94, 4.86], [3.91, 2.66, 6.7], [5.01, 4.66, 9.26], [2.24, 10.55, 0.56], [6.99, 9.29, 1.61], [6.75, 7.35, 4.68], [4.18, 2.76, 1.62]]}}, "density": {"method": "The volume that VASP's r²SCAN+rVV10 gave after the learned potential's quench.", "known_error": "It was 4% from the measured density (root mean square) in 45 oxide glasses and dense films.", "g_per_cm3": 5.05}, "thermal_conductivity": {"method": "Calculated by the harmonic theory of Allen and Feldman, in r²SCAN+rVV10 without spin, by our plane-wave PAW DFT code. That relaxed the cell's atoms again at its volume, to 0.003 eV/Å, and found its force constants by perturbation theory, at 500 eV and Γ. They were interpolated to 4×4×4 wavevectors, with the long-ranged forces of the Born charges. A mode's diffusivity sums its couplings to the others by the heat flux, and we gave that sum's delta function a Gaussian's standard deviation of 1.2 meV, which is four spacings of the lower half of the modes. The modes have Bose–Einstein statistics, and the structure is frozen at every temperature. Anharmonicity, the long free paths of sound waves, any electrons' heat and a film's interfaces are left out.", "known_error": "It usually reads low, and it failed its check on films. For about 55 bulk oxide glasses at room temperature, it gave a median 0.8 of the measured value, and 0.65 to 1.1 for eight in ten. About a quarter of those were measured as diffusivities, which we multiplied by our own heat capacities. For 19 oxide and nitride films the median was 0.8 too, but that range was 0.5 to 1.6, and it predicted the changes between one laboratory's films no better than assuming none. In–Zn and In–Ga–Zn oxides read 0.45 to 0.75, and no oxide of Hf or Zr could be checked. Other temperatures are nearly unchecked, and the cold values can be much lower still, as Si₃N₄'s was at 100 K.", "at_300_k_w_per_m_k": 0.97, "along_x_y_and_z_at_300_k_w_per_m_k": [0.925, 1.01, 0.973], "by_temperature_w_per_m_k": {"100 K": 0.449, "150 K": 0.654, "200 K": 0.8, "250 K": 0.901, "300 K": 0.97, "400 K": 1.05, "500 K": 1.1, "600 K": 1.12}}, "dielectric_response": {"method": "Perturbation theory in r²SCAN+rVV10 by our DFT code, on a shifted 2×2×2 mesh, with the ions' part from the harmonic modes at Γ. One soft mode can dominate that part in a cell.", "known_error": "These weren't themselves checked against measurements. In 356 oxide cells both constants were a median 2% above those of a method in VASP, whose static constant erred by about 25% against measured oxides. That one was 1.6 to 1.8 times too high for five of nine films with much La or Zr, and only 0.4 to 0.6 of the four highest measured constants, those of Nb₂O₅, SrTa₂O₆, LaLuO₃ and a bismuth borate.", "electronic_dielectric_constant": 4.17, "static_dielectric_constant": 22.2, "mean_born_charges_e": {"La": 4.2, "Mg": 2.17, "O": -2.44, "Zr": 4.91}}, "run_times": ["r²SCAN+rVV10 relaxation, perturbation theory with a field and Allen–Feldman sums in our DFT code (98 atoms): 602 s on 16 vCPUs (AMD EPYC)."]}